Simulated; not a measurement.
{"formula": "Gd2O3", "space_group": "Ia-3", "property": "Bader charges", "method": {"name": "r²SCAN, with Bader's analysis of the density", "program": "our DFT code", "known_error": "In our tests on over 100 crystals, our DFT code's and VASP's mean charges of an element differed by 0.01 e in the median, and by about 0.3 e at most, in perchlorates, where our DFT code's match a calculation with all the electrons."}, "notes": ["A Bader charge is not an oxidation state: in a salt it's usually smaller, and in an alloy it also counts how the atoms share the space.", "Our own script averages the atoms' charges, and gives any maximum of the density on a bond between two like atoms of a non-metal or metalloid to those atoms.", "The remaining notes are on the crystal's structure and ground state.", "The gap in r²SCAN is typically 20 to 30% too narrow, by our tests.", "r²SCAN can choose the wrong magnetic order, or give one to a crystal that really has none."], "caution": "The crystal's structure or ground state is in some doubt; see the notes after the results.", "structure": {"cell": {"a": 10.801}, "sites": [["Gd", "8a", 0, 0, 0], ["Gd", "24d", 0.2814, 0, 0.25], ["O", "48e", 0.0993, 0.1408, 0.6293]], "relaxed_in": "r²SCAN", "starting_structure": "a measured one from the Crystallography Open Database"}, "values": {"mean_charges_e": {"Gd": 2.12, "O": -1.42}, "mean_basin_volumes_Å3": {"Gd": 15.3, "O": 16.0}}, "ground_state": {"method": "r²SCAN", "program": "our DFT code", "energy_above_hull_meV_per_atom": 0, "magnetic_order": "ferrimagnetic", "kind_of_order_is_decided_in_this_method": false}, "notes_on_the_results": {"notes": ["The remaining notes are on the crystal's structure and ground state.", "The magnetic order is undecided, since the lowest states are too close to rank with confidence. Its opposed Gd moments are equal, as in an antiferromagnet, and it counts as ferrimagnetic only because no symmetry relates their sites."]}, "run_times": {"this_property": ["Our DFT code, r²SCAN single point with Bader charges (40 atoms, 4×4×4 k-mesh, spin-polarised): 85 s on 16 vCPUs (AMD EPYC)."]}}